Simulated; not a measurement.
{"title": "First ligand exchange, on hydroxylated monoclinic ZrO₂(001), with 7.5 bridging OH per nm²: InMe₃ binds at O–H and loses Me as CH₄", "sort": "first ligand exchange", "process": "Steps of this sort occur in a precursor's half-cycle of atomic layer deposition. These molecules and this surface are one of many combinations that were calculated for comparison, and need not be a working process.", "equation": "O–H* + InMe₃ → O–InMe₂* + CH₄", "notation": "A star marks what is bound to the surface. Me is methyl.", "surface": "hydroxylated monoclinic ZrO₂(001), with 7.5 bridging OH per nm²", "molecules": ["InMe₃, trimethylindium (TMIn)", "CH₄, methane"], "series": [{"series": "on several surfaces: InMe₃ binds at X–H and loses Me as CH₄", "what_changes": "the surface", "here": "hydroxylated monoclinic ZrO₂(001), with 7.5 bridging OH per nm²"}, {"series": "on hydroxylated monoclinic ZrO₂(001), with 7.5 bridging OH per nm²: MMe₃ binds at O–H and loses Me as CH₄", "what_changes": "the central atom M", "here": "In"}], "method": {"slab": "The slab was cut from the bulk crystal, with 4 trilayers, of which the lowest is held. Water was split on it, at places that were sought with the learned potential PET-MAD and ranked in r²SCAN+rVV10. Its back has the same ending, which is held too. The cell has r²SCAN+rVV10's own lattice constants. For this record DFT relaxed all but the 36 held atoms of the slab's 120 (Zr₃₂H₁₆O₇₂), in a periodic cell of 10.26 by 10.46 Å at 90° (1.07 nm²) that is 27.5 Å high. Any DFT that went into making the slab beforehand, as for its lattice constants, was done in our DFT code, another plane-wave PAW code.", "dft": "Plane-wave PAW DFT in VASP 6.6.1, with a cutoff of 500 eV, the Γ point alone, Gaussian smearing of 0.01 eV and a dipole correction. Each gas is one molecule in a box, at the same cutoff. The PAW datasets are VASP's C_GW_new, H_GW, In_d, O_GW_new and Zr_sv_GW, whose projectors are applied in real space on slabs. Structures were converged on r²SCAN+rVV10's own forces, to 0.03 eV/Å unless a doubt says otherwise, by our optimiser, in which a learned potential only chooses the next point. Each energy is then a single point from a fresh start, with its total moment held at a whole number. Where a closed shell on a slab had orbitals that polarise easily, or a narrow gap, a start with opposed moments was tried too, and a triplet if that won, if the gap was narrow or, in r²SCAN+rVV10, if one atom had filled and empty levels close together. A molecule with a small gap was tried at other total moments. Other methods began from r²SCAN+rVV10's moments, and on a slab kept an open shell's total. The lowest state is given, and that search can miss a lower one. The values in HSE06-D3(BJ), rev-vdW-DF2 and RPBE are such single points on r²SCAN+rVV10's structures, and not those methods' own minima or saddles. RPBE has no dispersion term, so can put a state that dispersion binds, as it does a large adsorbed molecule, far too high. Short launches in RPBE start each run, seed its spins, and print the charges of r²SCAN+rVV10's orbitals, which they then hold still. Their energies and forces, of which VASP can warn, aren't used.", "search": "Paths were searched with the potential PET-MAD (PET-MAD-S 1.6, learned from r²SCAN without spin), with D3(BJ) added. From 28 choices of reacting atoms it relaxed 214 poses with the bonds half made, tried to climb from 32 of them to saddles, and drove the bonds from 20 other starts, and found 49 paths, repeats included. The choices were of these sorts: at an OH bonded to two Zr, with that group's own hydrogen; at an OH bonded to two Zr, with the proton of a neighbour, an OH bonded to two Zr; at an O atom bonded to two Zr, with the proton of a neighbour, an OH bonded to two Zr; at an OH bonded to two Zr, with that group's own hydrogen, from a start that also touches an OH bonded to two Zr; at an OH bonded to two Zr, with that group's own hydrogen, from a start that also touches an O atom bonded to two Zr. A second learned potential made 181 further searches for saddles and relaxed 200 poses of the adsorbed gas. The path that is given began as the second potential's proposal. 9 of the lowest paths were then tried in DFT. The record gives one that runs downhill from the gas if there is one, and otherwise the lowest, preferring those without side reactions. Each saddle has a negative curvature in DFT, and was followed down on both sides. A lower path, or another reaction altogether, may exist. Any barrier between the gas and the path's start wasn't searched for in DFT.", "zero_point_terms": "They are harmonic, from the vibrations of 17 atoms at and around the reacting bonds, with all the others held. Each is for r²SCAN+rVV10's own states, and needn't suit a method whose value is between others. DFT's are from central differences of 0.03 Å, which soften the turning of an X–H, so that a free H₂'s or HF's reads up to about 200i cm⁻¹. "}, "known_errors": ["This sort of step missed our check against measurements. Against 4 measured apparent activation energies, of silanes with silica's OH and of water with Al–CH₃, with zero-point terms added, r²SCAN+rVV10 was off by 0.27 eV on average (31% of their mean size), and too low in 2. On the same structures the error was 0.26 eV (30%) in HSE06-D3(BJ), 0.28 eV (33%) in rev-vdW-DF2, 0.48 eV (56%) in RPBE. Of 5 differences over 0.3 eV between those cases, r²SCAN+rVV10 had the right sign in 3, and was off by 0.45 eV (55%) on average. One reference was measured in supercritical CO₂, and one is our slope through two measured rates. No barrier of a metal precursor, or on a nitride, was checked. As a rough test of energies, one molecule's ligand exchanges in r²SCAN+rVV10 released this share of a whole cycle's measured heat, which includes the film's condensation: 72% for Al₂O₃. These checks, and any counts of repeated searches, are from calculations in our DFT code, another code. On our DFT code's structures for 81 cases, VASP's barriers and energies differed from that code's by a mean 0.016 eV in r²SCAN+rVV10 (1.4% of their mean size), by 0.009 eV or less in HSE06-D3(BJ) and RPBE (under 1%), and by 0.031 eV in rev-vdW-DF2 (3%). In the 38 quickest of 64 cases that were repeated whole, r²SCAN+rVV10's values differed by a median 0.013 eV (1%). But three of those searches ended with another path or site, and had values up to fourfold, or 1.5 eV, apart.", "In 97 random steps of this kind, searched with one potential, a second search with twice the tries found a path more than 0.1 eV lower, or one with no barrier, in 16, where barriers averaged 0.9 eV. Three slower ones hadn't ended, and neither search can find a mechanism that wasn't among its routes.", "In our DFT code, a finer k-mesh moved barriers and reaction energies by under 0.01 eV on average (under 1%), and by 0.17 eV at most.", "Energies are electronic ones, extrapolated to no smearing, with no zero-point, thermal or entropy terms and no spin–orbit coupling. They hold for this slab and coverage, and the slab's size wasn't varied for this case."], "reacting_bonds": {"site_and_mechanism": "at an OH bonded to two Zr, with that group's own hydrogen", "bonds_to_form": ["H117–C126", "In121–O114"], "bonds_to_break": ["O114–H117", "In121–C126"]}, "outcome": "One saddle was found on the path.", "values": [{"quantity": "barrier", "definition": "The energy of the saddle less that of the path's start.", "eV": {"r²SCAN+rVV10": 0.52, "HSE06-D3(BJ)": 0.6, "rev-vdW-DF2": 0.43, "RPBE": 0.41}, "agreement": "The slab's 3 methods with dispersion span 0.17 eV, or 33% of r²SCAN+rVV10's value.", "zero_point_term_to_add_eV": {"r²SCAN+rVV10": -0.12}}, {"quantity": "saddle's energy from the gas", "definition": "The energy of the saddle less that of the reactants apart. It's negative where the saddle lies below the gas's level.", "eV": {"r²SCAN+rVV10": -0.65, "HSE06-D3(BJ)": -0.67, "rev-vdW-DF2": -0.49, "RPBE": 0.66}, "agreement": "The slab's 3 methods with dispersion agree on the sign, and span 0.18 eV, or 28% of r²SCAN+rVV10's value. RPBE, without dispersion, has the opposite sign to r²SCAN+rVV10.", "zero_point_term_to_add_eV": {"r²SCAN+rVV10": -0.06}}, {"quantity": "reverse barrier", "definition": "The energy of the saddle less that of the path's end.", "eV": {"r²SCAN+rVV10": 1.68, "HSE06-D3(BJ)": 1.71, "rev-vdW-DF2": 1.63, "RPBE": 1.63}, "agreement": "The slab's 3 methods with dispersion span 0.08 eV, or 5% of r²SCAN+rVV10's value.", "zero_point_term_to_add_eV": {"r²SCAN+rVV10": -0.13}}, {"quantity": "largest rise", "definition": "Each method's own largest rise from one state to a later one, between the reactants and the products, among the states that it calculated. In r²SCAN+rVV10 it's from the path's start to the saddle.", "eV": {"r²SCAN+rVV10": 0.52, "HSE06-D3(BJ)": 0.6, "rev-vdW-DF2": 0.43, "RPBE": 0.66}, "agreement": "The slab's 3 methods with dispersion span 0.17 eV, or 33% of r²SCAN+rVV10's value.", "zero_point_term_to_add_eV": {"r²SCAN+rVV10": -0.12}}, {"quantity": "adsorption energy", "definition": "The energy of the path's start less that of the reactants apart. It's negative where the gas binds, before it reacts. Only places near the reacting sites were searched.", "eV": {"r²SCAN+rVV10": -1.17, "HSE06-D3(BJ)": -1.27, "rev-vdW-DF2": -0.92, "RPBE": 0.25}, "agreement": "The slab's 3 methods with dispersion agree on the sign, and span 0.35 eV, or 30% of r²SCAN+rVV10's value. RPBE, without dispersion, has the opposite sign to r²SCAN+rVV10.", "zero_point_term_to_add_eV": {"r²SCAN+rVV10": 0.06}}, {"quantity": "reaction energy", "definition": "The energy of the products apart less that of the reactants apart. It's negative where the step releases energy. The surface after was relaxed from this path's end, and may not be in its lowest form.", "eV": {"r²SCAN+rVV10": -2.08, "HSE06-D3(BJ)": -2.11, "rev-vdW-DF2": -1.91, "RPBE": -1.12}, "agreement": "The slab's 3 methods with dispersion agree on the sign, and span 0.20 eV, or 10% of r²SCAN+rVV10's value. RPBE, without dispersion, has the same sign as r²SCAN+rVV10.", "zero_point_term_to_add_eV": {"r²SCAN+rVV10": 0.03}}, {"quantity": "reaction energy to the lowest product found", "definition": "The same equation's energy, to the lowest product of a separate search over sites and conformers, which a learned potential proposed and DFT relaxed. No path to that product was calculated. This case's series take this value. Its route or site, before it relaxed: at an OH bonded to two Zr, with that group's own hydrogen. In it O103 is bonded to Zr94, Zr99 and In121; In121 is bonded to C126, C130, O103, O105 and O114. It's the lower of the two in r²SCAN+rVV10, but in RPBE the product of the plain reaction energy lies lower.", "eV": {"r²SCAN+rVV10": -2.16, "HSE06-D3(BJ)": -2.12, "rev-vdW-DF2": -1.9, "RPBE": -1.02}, "agreement": "The slab's 3 methods with dispersion agree on the sign, and span 0.26 eV, or 12% of r²SCAN+rVV10's value. RPBE, without dispersion, has the same sign as r²SCAN+rVV10."}, {"quantity": "reaction energy before anything leaves", "definition": "The energy of the path's end less that of the reactants apart.", "eV": {"r²SCAN+rVV10": -2.33, "HSE06-D3(BJ)": -2.39, "rev-vdW-DF2": -2.12, "RPBE": -0.97}, "agreement": "The slab's 3 methods with dispersion agree on the sign, and span 0.27 eV, or 12% of r²SCAN+rVV10's value. RPBE, without dispersion, has the same sign as r²SCAN+rVV10.", "zero_point_term_to_add_eV": {"r²SCAN+rVV10": 0.07}}, {"quantity": "desorption energy of what leaves", "definition": "The energy of the products apart less that of the path's end. It includes the surface's relaxation afterwards, and no barrier to it was searched for.", "eV": {"r²SCAN+rVV10": 0.26, "HSE06-D3(BJ)": 0.28, "rev-vdW-DF2": 0.21, "RPBE": -0.15}, "agreement": "The slab's 3 methods with dispersion agree on the sign, and span 0.07 eV, or 27% of r²SCAN+rVV10's value. RPBE, without dispersion, has the opposite sign to r²SCAN+rVV10.", "zero_point_term_to_add_eV": {"r²SCAN+rVV10": -0.03}}], "rate_constants": {"about": "log₁₀ of rates in s⁻¹ over one saddle at one site, by harmonic transition-state theory. Each takes its method's energies, and r²SCAN+rVV10's quantum vibrations of the atoms that the zero-point terms cover, with those under 50 cm⁻¹ raised to that. The spread is that of the methods with dispersion. It isn't the whole error, since tunnelling, other paths, anharmonic motion and the other atoms' entropy are left out. None is given where a barrier is too low for the theory, or from a molecule that the method binds by under 3kT. They haven't been checked against measurements, and aren't rates of growth or etching.", "tables": [{"of": "From the gas over the saddle. It's for a free site and an ideal gas at 1 Torr, and holds while adsorbed molecules mostly desorb again. None is given where they would mostly fill the site.", "rates": [{"celsius": 400, "log10_per_second": {"r²SCAN+rVV10": null, "HSE06-D3(BJ)": null, "rev-vdW-DF2": 3.9, "RPBE": -4.6}}]}, {"of": "From the path's start over the saddle. The molecule can desorb instead, so this doesn't rank gases by how readily they react.", "rates": [{"celsius": 100, "log10_per_second": {"r²SCAN+rVV10": 7.9, "HSE06-D3(BJ)": 6.9, "rev-vdW-DF2": 9.1, "RPBE": null}, "spread_in_decades": 2.2}, {"celsius": 200, "log10_per_second": {"r²SCAN+rVV10": 9.1, "HSE06-D3(BJ)": 8.3, "rev-vdW-DF2": 10.1, "RPBE": null}, "spread_in_decades": 1.8}, {"celsius": 300, "log10_per_second": {"r²SCAN+rVV10": 9.9, "HSE06-D3(BJ)": 9.2, "rev-vdW-DF2": 10.7, "RPBE": null}, "spread_in_decades": 1.5}, {"celsius": 400, "log10_per_second": {"r²SCAN+rVV10": 10.4, "HSE06-D3(BJ)": 9.9, "rev-vdW-DF2": 11.1, "RPBE": null}, "spread_in_decades": 1.2}]}, {"of": "Backwards from the path's end over the saddle. The molecule can desorb instead, so this doesn't rank gases by how readily they react.", "rates": [{"celsius": 100, "log10_per_second": {"r²SCAN+rVV10": -9.3, "HSE06-D3(BJ)": -9.8, "rev-vdW-DF2": -8.7, "RPBE": null}, "spread_in_decades": 1.1}, {"celsius": 200, "log10_per_second": {"r²SCAN+rVV10": -5.0, "HSE06-D3(BJ)": -5.3, "rev-vdW-DF2": -4.4, "RPBE": null}, "spread_in_decades": 0.9}, {"celsius": 300, "log10_per_second": {"r²SCAN+rVV10": -2.1, "HSE06-D3(BJ)": -2.4, "rev-vdW-DF2": -1.7, "RPBE": null}, "spread_in_decades": 0.7}, {"celsius": 400, "log10_per_second": {"r²SCAN+rVV10": -0.1, "HSE06-D3(BJ)": -0.3, "rev-vdW-DF2": 0.3, "RPBE": null}, "spread_in_decades": 0.6}]}]}, "notes": ["HSE06-D3(BJ)'s exact exchange is on VASP's coarser grid (PRECFOCK = Fast). "], "states": {"about": "All of these are r²SCAN+rVV10's, unless a key names another method. An atom's number is its place in the cell, and a bonded neighbour is any atom within about 1.3 times the sum of the covalent radii, which at a saddle can be a mere contact. Energies count from the surface before the step, with any arriving gas far away. An imaginary wavenumber is from DFT's curvature along a direction that the optimiser's model gave, so its size is roughly a lower limit. Stiff vibrations are the harmonic ones above 1300 cm⁻¹, of the atoms around the reacting bonds alone. A slab's gap and edges are those of the whole thin slab at its k-points, surface states and underside included, so they aren't the material's own. Where a molecule has no bound empty level, its LUMO is a state of its box. The dipole is the whole cell's, and is positive where its positive end is on top. Bader's charges are from VASP's smooth valence density, in basins that critic2 found, and in tests lay up to 0.23 e from those of our DFT code (about 6% of Si's, and 10% of H's). ", "in_order": [{"state": "the surface before the step", "is": "a minimum", "lengths_Å": {"O114–H117": 0.96}, "stiff_vibrations_per_cm": [3810], "bonded_neighbours_Å": {"O114": "H117 0.96, Zr97 2.16, Zr94 2.22", "H117": "O114 0.96"}, "bader_charges_e": {"O114": -1.32, "H117": 0.64}, "gap_eV": {"r²SCAN+rVV10": 4.39, "HSE06-D3(BJ)": 5.52}, "band_edges_from_the_vacuum_eV": {"r²SCAN+rVV10": {"highest_filled": -7.1, "lowest_empty": -2.71}, "HSE06-D3(BJ)": {"highest_filled": -7.86, "lowest_empty": -2.35}}, "dipole_e_Å": -0.02}, {"state": "the arriving gas", "is": "a molecule of InC₃H₉", "lengths_Å": {"In121–C126": 2.17}, "bonded_neighbours_Å": {"In121": "C122 2.17, C126 2.17, C130 2.17", "C126": "H127 1.09, H128 1.09, H129 1.09, In121 2.17"}, "bader_charges_e": {"In121": 1.19, "C126": -0.28}, "homo_lumo_gap_eV": {"r²SCAN+rVV10": 4.72, "HSE06-D3(BJ)": 5.37}}, {"state": "the path's start", "is": "a minimum", "energy_eV": -1.17, "lengths_Å": {"H117–C126": 2.13, "In121–O114": 3.41, "O114–H117": 0.97, "In121–C126": 2.21}, "bonded_neighbours_Å": {"O114": "H117 0.97, Zr97 2.14, Zr94 2.17", "H117": "O114 0.97", "In121": "C122 2.18, C130 2.19, C126 2.21, O108 2.30", "C126": "H129 1.09, H127 1.10, H128 1.10, In121 2.21"}, "bader_charges_e": {"O114": -1.35, "H117": 0.66, "In121": 1.3, "C126": -0.35, "sum over the atoms from the gas": -0.03}, "gap_eV": {"r²SCAN+rVV10": 3.0, "HSE06-D3(BJ)": 3.87}, "dipole_e_Å": -0.14, "other_bonds_since_the_reactants": "O108–In121 formed"}, {"state": "the saddle", "is": "a saddle", "energy_eV": -0.65, "lengths_Å": {"H117–C126": 1.39, "In121–O114": 3.14, "O114–H117": 1.24, "In121–C126": 2.44}, "angles_deg": {"O114–H117–C126": 163, "In121–C126–H117": 69, "H117–O114–In121": 40, "C126–In121–O114": 54}, "imaginary_wavenumber_per_cm": 1077, "bonded_neighbours_Å": {"O114": "H117 1.24, Zr97 2.07, Zr94 2.08", "H117": "O114 1.24, C126 1.39", "In121": "C122 2.15, C130 2.15, C126 2.44, O108 2.20", "C126": "H128 1.09, H127 1.10, H129 1.10, H117 1.39, In121 2.44"}, "bader_charges_e": {"O114": -1.27, "H117": 0.45, "In121": 1.37, "C126": -0.33}, "gap_eV": {"r²SCAN+rVV10": 3.61, "HSE06-D3(BJ)": 4.52}, "dipole_e_Å": 0.14, "other_bonds_since_the_reactants": "O108–In121 formed"}, {"state": "the path's end", "is": "a minimum", "energy_eV": -2.33, "lengths_Å": {"H117–C126": 1.09, "In121–O114": 2.15, "O114–H117": 3.13, "In121–C126": 4.09}, "bonded_neighbours_Å": {"O114": "Zr97 2.06, Zr94 2.11, In121 2.15", "H117": "C126 1.09", "In121": "O114 2.15, O108 2.23, C130 2.15, C122 2.15", "C126": "H127 1.09, H129 1.09, H117 1.09, H128 1.09"}, "bader_charges_e": {"O114": -1.3, "H117": -0.01, "In121": 1.41, "C126": -0.02}, "gap_eV": {"r²SCAN+rVV10": 3.92, "HSE06-D3(BJ)": 4.84}, "dipole_e_Å": 0.16, "other_bonds_since_the_reactants": "O108–In121 formed"}, {"state": "the surface after the step", "is": "a minimum", "lengths_Å": {"In121–O114": 2.15}, "bonded_neighbours_Å": {"O114": "Zr97 2.06, Zr94 2.11, In121 2.15", "In121": "C130 2.15, C122 2.15, O114 2.15, O108 2.23"}, "bader_charges_e": {"O114": -1.3, "In121": 1.41}, "gap_eV": {"r²SCAN+rVV10": 3.91, "HSE06-D3(BJ)": 4.83}, "band_edges_from_the_vacuum_eV": {"r²SCAN+rVV10": {"highest_filled": -6.38, "lowest_empty": -2.47}, "HSE06-D3(BJ)": {"highest_filled": -6.95, "lowest_empty": -2.12}}, "dipole_e_Å": 0.13, "other_bonds_since_the_reactants": "O108–In121 formed"}, {"state": "the leaving gas", "is": "a molecule of CH₄", "lengths_Å": {"H117–C126": 1.09}, "bonded_neighbours_Å": {"H117": "C126 1.09", "C126": "H127 1.09, H128 1.09, H117 1.09, H129 1.09"}, "bader_charges_e": {"H117": 0.0, "C126": 0.0}, "homo_lumo_gap_eV": {"r²SCAN+rVV10": 9.68, "HSE06-D3(BJ)": 10.15}}]}, "structures": {"about": "Positions in Å of the reacting groups and the atoms that hold them, with the vacuum along +z. The slab is periodic in its plane, so two bonded atoms may be printed a cell apart. The minima and saddles are r²SCAN+rVV10's.", "the path's start": "Zr94 1.70 2.81 15.58; Zr97 3.83 5.45 15.84; O108 2.31 1.26 16.81; O114 3.02 3.82 16.96; H117 2.84 3.76 17.91; In121 2.43 1.24 19.11; C122 0.87 -0.22 19.54; H123 1.11 -1.21 19.13; H124 -0.09 0.11 19.12; H125 0.74 -0.31 20.62; C126 1.78 3.27 19.69; H127 0.97 3.66 19.06; H128 2.55 4.04 19.78; H129 1.36 3.15 20.70; C130 4.59 0.87 19.04; H131 5.07 1.42 18.22; H132 5.06 1.27 19.95; H133 4.87 -0.18 18.98", "the saddle": "Zr94 1.73 2.84 15.57; Zr97 3.78 5.42 15.87; O108 2.38 1.27 16.81; O114 2.94 3.86 16.94; H117 2.79 3.68 18.15; In121 2.61 1.50 18.99; C122 0.59 0.97 19.52; H123 0.39 -0.07 19.28; H124 -0.09 1.60 18.93; H125 0.38 1.14 20.57; C126 2.71 3.87 19.53; H127 2.03 4.72 19.39; H128 3.72 4.25 19.71; H129 2.38 3.41 20.47; C130 4.69 0.98 19.22; H131 5.29 1.50 18.47; H132 5.05 1.32 20.20; H133 4.86 -0.09 19.14", "the path's end": "Zr94 1.73 2.85 15.57; Zr97 3.78 5.42 15.89; O108 2.43 1.29 16.84; O114 2.94 3.87 16.96; H117 3.83 6.17 18.90; In121 2.98 2.52 18.63; C122 1.05 2.76 19.54; H123 0.44 1.88 19.32; H124 0.57 3.64 19.10; H125 1.09 2.89 20.62; C126 4.88 6.09 19.21; H127 4.98 6.51 20.21; H128 5.52 6.65 18.53; H129 5.19 5.05 19.22; C130 5.01 1.98 19.06; H131 5.70 2.66 18.55; H132 5.21 2.02 20.13; H133 5.23 0.96 18.72"}, "run_times": ["search for the step's paths with the learned potential PET-MAD and D3(BJ) (133 atoms): 6,009 s on 16 vCPUs (AMD EPYC).", "first guesses at the step's saddles with the learned potential PET-MAD and D3(BJ) (133 atoms): 591 s on 16 vCPUs (AMD EPYC).", "searches for saddles and their ends with a learned potential, and not DFT, 3 runs (133 atoms): 17 to 245 s each on one shared H100.", "turning groups about their bonds, with no energies: 3 s on 4 vCPUs (AMD EPYC).", "relaxations with a learned potential, and not DFT, 2 runs (128 to 133 atoms): 30 to 43 s each on one shared H100.", "checks of the proposed structures with the learned potential PET-MAD and D3(BJ), 2 runs (133 atoms): 42 to 356 s each on 8 vCPUs (AMD EPYC).", "r²SCAN+rVV10 relaxation in VASP, with the learned potential PET-MAD choosing the steps, 10 runs (120 to 133 atoms): 412 to 1,395 s each on 32 vCPUs (AMD EPYC, Intel Xeon).", "r²SCAN+rVV10 single point in VASP, after a rough start in RPBE, 13 runs (120 to 133 atoms): 245 to 544 s each on 32 vCPUs (AMD EPYC, Intel Xeon).", "r²SCAN+rVV10 relaxation of a molecule in VASP, with the learned potential PET-MAD choosing the steps, 3 runs (5 to 13 atoms): 77 to 1,842 s each on 8 vCPUs (AMD EPYC, Intel Xeon).", "r²SCAN+rVV10 single point of a molecule in VASP, after a rough start in RPBE, 3 runs (5 to 13 atoms): 76 to 201 s each on 8 vCPUs (AMD EPYC, Intel Xeon).", "r²SCAN+rVV10 search for saddles and their ends in VASP, with the learned potential PET-MAD choosing the steps (133 atoms): 10,002 s on 32 vCPUs (Intel Xeon).", "search for the lowest product with the learned potential PET-MAD and D3(BJ) (133 atoms): 340 s on 16 vCPUs (Intel Xeon).", "rev-vdW-DF2 single point in VASP, after a rough start in RPBE, 6 runs (120 to 133 atoms): 200 to 313 s each on 16 vCPUs (AMD EPYC, Intel Xeon).", "RPBE single point in VASP, after a rough start in RPBE, 6 runs (120 to 133 atoms): 192 to 290 s each on 16 vCPUs (AMD EPYC).", "HSE06-D3(BJ) single point in VASP, after a rough start in RPBE, 6 runs (120 to 133 atoms): 531 to 1,060 s each on 32 vCPUs (AMD EPYC, Intel Xeon).", "rev-vdW-DF2 single point of a molecule in VASP, after a rough start in RPBE, 2 runs (5 to 13 atoms): 30 to 94 s each on 8 vCPUs (AMD EPYC, Intel Xeon).", "RPBE single point of a molecule in VASP, after a rough start in RPBE, 2 runs (5 to 13 atoms): 17 to 39 s each on 8 vCPUs (AMD EPYC).", "HSE06-D3(BJ) single point of a molecule in VASP, after a rough start in RPBE, 2 runs (5 to 13 atoms): 24 to 58 s each on 8 vCPUs (AMD EPYC, Intel Xeon).", "r²SCAN+rVV10 force constants by finite differences in VASP, 5 runs (120 to 133 atoms): 2,505 to 11,633 s each on 32 vCPUs (AMD EPYC, Intel Xeon).", "r²SCAN+rVV10 force constants by finite differences in VASP, 2 runs (5 to 13 atoms): 524 to 3,836 s each on 8 vCPUs (AMD EPYC, Intel Xeon)."]}